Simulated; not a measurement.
{"formula": "RbCdB3O6", "space_group": "C2/c", "property": "effective masses", "method": {"name": "r²SCAN without spin–orbit coupling or phonons, as the bare bands' conductivity masses, averaged over each edge's carriers at 300 K", "program": "The DFT code and BoltzTraP2 26.3.1", "known_error": "We have no test on bands as narrow as its holes', whose masses depend strongly on the functional, and whose real carriers often hop as small polarons, while in our tests the electrons' masses of 12 semiconductors were 8% off HSE06's."}, "notes": ["A carrier's mass is the harmonic mean over directions.", "The distance to the next band is the least at one k-point, among the states within 0.1 eV of the edge.", "Coordinates of k are in the reciprocal axes of the conventional cell.", "The remaining notes are on the crystal's structure and ground state.", "The gap in r²SCAN is typically 20 to 30% too narrow, by our tests."], "structure": {"cell": {"a": 7.409, "b": 13.36, "c": 12.627, "beta": 106.34}, "sites": [["Rb", "8f", 0.1884, 0.0059, 0.3702], ["Cd", "8f", 0.1697, 0.3231, 0.8775], ["B", "8f", 0.0091, 0.3224, 0.4111], ["B", "8f", 0.2342, 0.442, 0.3726], ["B", "8f", 0.2354, 0.2374, 0.6592], ["O", "8f", 0.0774, 0.4198, 0.4099], ["O", "8f", 0.1068, 0.2451, 0.3781], ["O", "8f", 0.1425, 0.3136, 0.6877], ["O", "8f", 0.1469, 0.3067, 0.0584], ["O", "8f", 0.1801, 0.1382, 0.6659], ["O", "8f", 0.1964, 0.0331, 0.1249]], "relaxed_in": "r²SCAN", "starting_structure": "a calculated one from the Materials Project"}, "values": {"electron_mass_mₑ": 0.59, "electron_masses_by_direction_mₑ": {"at 12° from the normal to the ab plane": 0.48, "at 12° from a": 0.65, "along b": 0.7}, "electron_density_of_states_mass_mₑ": 0.59, "effective_density_of_conduction_states_at_300_K_per_cm3": 1.1e+19, "conduction_bottom_at": "Γ", "distance_to_the_next_conduction_band_eV": 1.04, "hole_mass_mₑ": 3.5, "hole_masses_by_direction_mₑ": {"at 5° from [10−1]": 1.6, "along b": 8.9, "at 26° from [101]": 9.3}, "hole_density_of_states_mass_mₑ": 6.1, "effective_density_of_valence_states_at_300_K_per_cm3": 3.8e+20, "valence_top_at": "near k = (0.3, 0, −0.58)", "distance_to_the_next_valence_band_eV": 0.0}, "ground_state": {"method": "r²SCAN", "program": "dft", "energy_above_hull_meV_per_atom": 11, "magnetic_order": "none"}, "run_times": {"this_property": ["r²SCAN single point with band energies, 7 runs (44 atoms, 18 k-points): from 9 s (bands at 1 k-point) to 88 s (bands at 320 k-points) on 16 vCPUs (AMD EPYC), summing to 5.5 min.", "BoltzTraP2, band interpolation and Boltzmann transport (44 atoms, 8 bands, 756 irreducible k-points): 23 s on 4 vCPUs (AMD EPYC).", "Together these used 89 vCPU-minutes."]}}